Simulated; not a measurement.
{"formula": "Sc2PdGa8", "space_group": "P4/mmm", "property": "optical response and colour of a metal", "method": {"name": "r²SCAN", "program": "dft", "known_error": "In our tests on 21 metals, its reflectance near 633 nm missed the measured one by 4 percentage points in the median, but by 19 to 28 in copper, TiN and AuAl₂, and in an earlier test by 38 in VN."}, "notes": ["The spectrum is that of independent particles, without local fields or spin–orbit coupling. The free electrons' damping isn't calculated, but taken as 0.1 eV. The transitions between bands are smeared by 0.1 eV, and their lifetimes, which would smooth peaks and dips, are left out.", "A reflectance is a flat surface's at normal incidence, and the colour is that of its mirror reflection in daylight. They and ε are means over polarisations. The film is free-standing and has that mean ε, and the sunlight is AM1.5G. The sphere is far smaller than the wavelength, and a value for a range is a mean over photon energy.", "The lowest plasmon is taken as the first energy at which ε₁ rises through zero with an ε₂ under 2, or under 5 if that zero is sharp. The strongest peak of energy loss can lie far higher. Over 8 eV ε₁ often grazes zero, so the plasmon can be many eV wide, and another zero could have counted. Its energy hasn't been tested against measurement."], "structure": {"cell": {"a": 4.182, "c": 10.727}, "sites": [["Sc", "2g", 0, 0, 0.316], ["Pd", "1a", 0, 0, 0], ["Ga", "2e", 0, 0.5, 0.5], ["Ga", "2h", 0.5, 0.5, 0.3089], ["Ga", "4i", 0, 0.5, 0.1333]], "relaxed_in": "r²SCAN", "starting_structure": "a calculated one from the Alexandria database"}, "values": {"unscreened_plasma_energy_of_free_electrons_eV": 5.53, "least_unscreened_plasma_energy_over_polarisations_eV": 3.91, "polarisation_of_plasmon_and_onset": "across c", "lowest_plasmon_eV": 14.53, "interband_onset_eV": null, "reflectance_percent": {"450 nm": 64, "550 nm": 65, "633 nm": 63, "650 nm": 62}, "permittivity_at_633_nm": {"ε1": -3.1, "ε2": 32}, "interband_ε2": {"0.5 eV": 47, "0.75 eV": 40, "1 eV": 40, "1.25 eV": 37, "1.5 eV": 32, "2 eV": 32, "3 eV": 16, "5 eV": 7.4}, "plasmonic_quality_−ε1/ε2_at_633_nm": 0.1, "colour_CIELAB": {"L*": 84, "a*": -1, "b*": 0, "C*": 1}, "sunlight_absorbed_by_an_opaque_piece_percent": 33, "daylight_through_a_10_nm_film_percent": 14, "width_of_hyperbolic_range_eV": 0.0, "absorption_of_a_small_sphere_in_water_um2_per_um3": {"400 to 700 nm": 11, "700 to 1350 nm": 4.0}, "mean_interband_ε2_from_800_to_2500_nm": 39}, "ground_state": {"method": "r²SCAN", "program": "dft", "energy_above_hull_meV_per_atom": 2, "magnetic_order": "none"}, "notes_on_the_results": {"notes": ["The free electrons' plasma energy is 5.53 eV (6.2 across c and 3.9 along c). The plasmon is given for light polarised across c, where the crystal conducts best. With the transitions between bands, the lowest plasmon lies at 14.53 eV, where that polarisation's ε₁ rises through zero and ε₂, with the free electrons' part, is 0.31.", "For light polarised across c, the ε₂ of the transitions between bands is already over 1 at 0.3 eV, the lowest energy that is looked at, so no onset is given. A clear window, in which it stays under 1 just above the plasmon, is looked for only where the plasmon lies under 5 eV.", "The absorption of a small sphere of it in water has no strong, clear peak between 0.5 and 5 eV, but rises to 66 μm² per μm³ by 5 eV. The sphere's plasmon needs ε₁ near −3.5 and a small ε₂.", "From 0.70 eV to 1.22 eV, ε₁ is negative for one polarisation and positive for another, and that is the widest of several such stretches. But to count as hyperbolic it has to be larger in size than ε₂ in both, and no such range is 0.05 eV wide. Within that stretch it comes nearest at 1.00 eV, where ε is −22 + 38i across c and 15 + 52i along c."]}, "run_times": {"this_property": ["r²SCAN single point with independent-particle optics (11 atoms, 324 k-points, 162-point k-mesh for the optics, 145 bands, k·p interpolation between the k-points): 2.2 min on 4 vCPUs (AMD EPYC)."]}}